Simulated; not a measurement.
{"formula": "LaVO3", "space_group": "P2_1/c", "property": "a calculation that gave no result", "of": {"calculation": "a search for hops corrected in HSE06", "settings": {"ion": "O", "by": "interstitial", "directions": 1}}, "method": {"name": "a search for hops corrected in HSE06, for the crystal as relaxed in r²SCAN+U (U = 1 eV on V)", "program": "dft"}, "notes": ["The remaining notes are on the crystal's structure and ground state.", "In our tests on oxides, the gap in r²SCAN with a U missed measured ones by 0.5 eV on average, and was about as often too wide as too narrow.", "r²SCAN+U can choose the wrong magnetic order, or give one to a crystal that really has none.", "With a U, an order of the d orbitals can distort a crystal far more than it really does."], "caution": "The crystal's structure or ground state is in some doubt; see the notes after the results.", "structure": {"cell": {"a": 5.558, "b": 5.501, "c": 9.679, "beta": 124.84}, "sites": [["La", "4e", 0.2464, 0.0289, 0.7505], ["V", "2a", 0, 0, 0], ["V", "2d", 0.5, 0, 0.5], ["O", "4e", 0.1757, 0.2186, 0.4593], ["O", "4e", 0.2363, 0.7179, 0.4581], ["O", "4e", 0.3293, 0.0133, 0.2534]], "relaxed_in": "r²SCAN+U (U = 1 eV on V)", "starting_structure": "a measured one from the Crystallography Open Database"}, "ground_state": {"method": "r²SCAN+U", "program": "dft", "energy_above_hull_meV_per_atom": 0, "magnetic_order": "antiferromagnetic"}, "notes_on_the_results": {"notes": ["No barrier is given for interstitial O, since in the supercell of one of the interstitial's forms, atoms over 4.5 Å from the interstitial ended with their orbitals filled otherwise than in the perfect crystal. The search ran in the learned potential PET-OMat, in a supercell of 80 atoms that repeats every 11.0 Å, with the crystal's lattice held. The interstitial is made by adding O²⁻, against a uniform background charge. The lattice is r²SCAN+U's, and HSE06's own could give another barrier. As the potential relaxes it, without DFT, the interstitial can rest in several forms. Form A is a pair of O atoms 2.16 Å apart that share one O1 site. Form B, which is 0.09 eV higher, is a pair of O atoms 2.19 Å apart that share one O2 site. Form C, which is 0.10 eV higher, is a pair of O atoms 2.19 Å apart that share one O1 site. Form D, which is 0.17 eV higher, is a pair of O atoms 2.20 Å apart that share one O3 site. In HSE06, with the potential's correction for the cell's size, form A is the lowest, and form B is 0.16 eV higher and form C is 0.19 eV higher. Energies are counted from the interstitial's lowest form, and the potential's values, with the same correction for the cell's size, are in brackets. Those values, all of the potential's other figures below and the lengths of the hops come from structures that the potential relaxed and DFT didn't. The interstitial's hops calculated in HSE06 are one from form A to form A, in which 3 atoms move, but not in step, by 1.79, 1.37 and 1.37 Å, with its saddle at 0.49 eV (0.50); one from form A to form A, in which 4 atoms move, but not in step, by 2.37, 1.93, 1.37 and 0.85 Å, at 0.50 eV (0.49). The potential's own energies, on structures that it relaxed and DFT didn't, give 0.50 eV. DFT has no energy for the saddle that limits the path, so none of its figures counts as a value. In the supercell the potential has 0.51 eV for the saddle that limits its own easiest path, and on the same structures, with no atom moved, a second potential, MACE-MPA-0, has 0.36 eV.", "The remaining notes are on the crystal's structure and ground state.", "The crystal's structure is within 0.1 Å of space group Pnma.", "The crystal's relaxation began in space group Pnma with 20 atoms in the primitive cell, and didn't keep that symmetry.", "The lowest calculated mixture of competing phases rests on the fitted energy of V, with which that metal's compounds are usually off by 0.1 eV for each of its atoms, and seldom by over 0.3. Alloys and other metal-rich compounds of V are left out in r²SCAN+U, and one of them might lower the mixture."]}, "run_times": {"this_calculation": ["HSE06 single point, 12 runs (spin-polarised): from 58 s (20 atoms, 24 k-points) to 4.8 min (81 atoms, 1 k-point, charged cell) on 16 vCPUs (AMD EPYC), summing to 41 min.", "r²SCAN+U single point, 22 runs (spin-polarised): from 19 s (20 atoms, 24 k-points) to 6.0 min (81 atoms, 1 k-point, charged cell) on 4 vCPUs (AMD EPYC), summing to 50 min.", "The learned potential PET-OMat, relaxations and nudged elastic bands for an interstitial's hops, then single points of the smaller cell in MACE-MPA-0 (81 atoms, at least 21 paths, minima and saddles relaxed again with 321 atoms): 94 min on 16 vCPUs (AMD EPYC).", "The learned potential PET-OMat, finite-difference Hessian to precondition DFT's steps, 5 runs (81 atoms): 67 to 70 s each on 4 vCPUs (AMD EPYC), summing to 5.7 min.", "Together these used 40 vCPU-hours."]}}